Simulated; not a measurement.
{"formula": "Lu2WO6", "space_group": "P2/c", "property": "point defect", "of": {"defect": "Fe on W's site"}, "method": {"name": "r²SCAN supercell at one k-point, searched from several starting structures in PBEsol, corrected for its size, and set against HSE06's band edges", "program": "VASP 6.6.1, with our DFT code for the band edges and the permittivity, and pydefect 0.10.1 for the correction", "known_error": "Twenty-nine levels of Ti to Cu, nearly all in tetrahedral semiconductors, were 0.2 eV from measured ones on average, but both in gaps of over 3.5 eV were 0.8 too high; formation energies were 0.5 eV off for Schottky and Frenkel pairs, nearly all in halides, and a like calculation of neutral oxygen vacancies was 0.8 eV off."}, "notes": ["Charges from +2 to −4 were calculated, in a supercell of 72 atoms whose images lie 9.2 Å apart. There, at one mean-value k-point, away from Γ, VASP relaxed 36 defect structures with PBEsol, and then, with r²SCAN, the best at each charge that the defect held. A relaxation stops, often at its first step in the second functional, once it is predicted to gain under 4 meV more in the first or 8 meV in the second, and that gain is counted. One that runs out of steps may have up to 50 meV left. The size correction (after Kumagai and Oba) uses a static permittivity of 16 to 29 by axis.", "The band edges are HSE06's, by our DFT code, 4.7 eV apart. Aligned by the mean electrostatic potential, HSE06's valence-band top lies 0.84 eV below r²SCAN's, and its conduction-band bottom 0.44 eV above r²SCAN's, whose gap is 3.43 eV with the supercell's settings. These values leave out spin–orbit coupling, which narrows the ground state's gap by 0.16 eV. Unless it is said below, a deep level stays put while those edges move, so its depth changes by that edge's shift.", "Only the nearest neighbours are listed, so longer bonds may be left out.", "The remaining notes are on the crystal's structure and ground state.", "In a wide-gap oxide of Ti, V, Nb, Ta, Mo or W, the gap in r²SCAN is typically 0 to 15% below the measured edge of absorption, by our tests.", "With spin–orbit coupling a gap in r²SCAN is usually too narrow, so it needn't be nearer the real one than the gap without."], "caution": "Some of these results are doubtful; see the notes after them.", "values": {"stable_charges": null, "transition_levels": null}, "structure": {"cell": {"a": 7.536, "b": 5.258, "c": 11.195, "beta": 104.74}, "sites": [["Lu", "2e", 0, 0.1833, 0.25], ["Lu", "2f", 0.5, 0.2395, 0.25], ["Lu", "4g", 0.2963, 0.3167, 0.9213], ["W", "4g", 0.2213, 0.2438, 0.6132], ["O", "4g", 0.012, 0.142, 0.8863], ["O", "4g", 0.1326, 0.3466, 0.4499], ["O", "4g", 0.2105, 0.4827, 0.2291], ["O", "4g", 0.2894, 0.036, 0.7744], ["O", "4g", 0.3476, 0.0332, 0.0696], ["O", "4g", 0.4396, 0.4588, 0.604]], "relaxed_in": "r²SCAN", "starting_structure": "a measured one from the Crystallography Open Database"}, "ground_state": {"method": "r²SCAN", "program": "our DFT code", "energy_above_hull_meV_per_atom": 0, "magnetic_order": "none"}, "notes_on_the_results": {"notes": ["The defect's levels aren't settled, since r²SCAN puts Lu's 4f levels so high that they make much of the valence-band top, and would take a hole that belongs elsewhere.", "What follows is what came out all the same, and none of it is settled. As the Fermi level rises through the gap, the defect's charge goes from +2 to 0, then −1, then −2, then −3. (+2/0) lies 1.10 eV above the valence-band top and 3.61 eV below the conduction-band bottom. It takes more than one electron at once, but there the charge +1 lies 0.09 eV higher, so near that a negative U isn't shown. (0/−1) lies 1.41 eV above the valence-band top and 3.30 eV below the conduction-band bottom. (−1/−2) lies 2.54 eV above the valence-band top and 2.17 eV below the conduction-band bottom. (−2/−3) lies 3.05 eV above the valence-band top and 1.66 eV below the conduction-band bottom.", "At a charge of −3, with five unpaired electrons and 84% of the atoms' spin on one Fe, it has 5 O at 1.90 to 2.17 Å, where W had 6 O at 1.84 to 2.06 Å (of which 1 O is now 2.42 Å away). At a charge of −2, with four unpaired electrons and 85% of the atoms' spin on one Fe, it has 5 O at 1.77 to 1.97 Å, where W had 6 O at 1.84 to 2.06 Å (of which 1 O is now 2.65 Å away). At a charge of −1, with three unpaired electrons and 87% of the atoms' spin on one Fe, it has 6 O at 1.78 to 2.05 Å, where W had 6 O at 1.84 to 2.06 Å. At a charge of 0, with four unpaired electrons and 65% of the atoms' spin on one Fe, it has 6 O at 1.80 to 2.02 Å, where W had 6 O at 1.84 to 2.06 Å. At a charge of +2, with four unpaired electrons and 65% of the atoms' spin on one Fe, it has 6 O at 1.79 to 1.94 Å, where W had 6 O at 1.84 to 2.06 Å, and lies 0.3 Å off the site, and one O atom has moved 0.7 Å off its site, and two O have formed a bond of 1.39 Å.", "Formation energy, not settled: 1.88 eV with the Fermi level in mid-gap (0.61 eV at the valence-band top and −4.31 eV at the conduction-band bottom), under the conditions of growth that favour the defect most, with chemical potentials, counted from the elements at 0 K, of −2.57 eV for Fe and −6.85 eV for W, in equilibrium with O₂ gas at 1000 K and 1 bar, solid Lu₆WO₁₂ from the Materials Project and solid Fe₂O₃ from the Materials Project. Where the energy is below zero, the defect would form until it had moved the Fermi level.", "At a charge of −2 the defect can capture a hole from the valence-band top, which frees 2.54 eV. Its luminescence isn't settled, since its levels aren't, so these numbers are only for information. The atoms then move, by 3.4 amu^½ Å in mass-weighted distance, and give 0.96 eV to phonons, so the emission peaks at 1.58 eV. Of that relaxation, 0.29 eV is the correction for the cell's size, mostly for the ions' polarisation beyond it. The motion and its forces are only those within the cell. By the forces that set off that motion, the phonons' mean energy is 46 meV, and so the Huang–Rhys factor is 21. That makes the band 0.50 eV wide at half its height in the cold, and 0.59 eV at 300 K. The two states' parabolas cross 0.65 eV up, which is the classical barrier to capture without light. Any error in HSE06's gap passes into these energies.", "Where Fe has a partly filled d or f shell, its levels are less sure, since r²SCAN misplaces such a shell. The spin isn't settled, since with two unpaired electrons the charge of 0 lies only about 0.09 eV higher than with four.", "The remaining notes are on the crystal's structure and ground state.", "Learned potentials relaxed some other structures of this formula and put them higher, and DFT didn't calculate them, so one may still be lower.", "The ground state's band edges weren't searched for again with spin–orbit coupling, so its gap with that may be too wide."]}, "run_times": {"this_property": ["Our DFT code, r²SCAN single point (36 atoms, 24 k-points): 49 s on 4 vCPUs (Intel Xeon Platinum 8488C).", "Our DFT code, HSE06 single point with band energies (36 atoms, 12 k-points, bands at 3 k-points): 3.9 min on 16 vCPUs (AMD EPYC).", "Our DFT code, r²SCAN single point with band energies (36 atoms, 50 k-points, bands at 4 k-points): 32 s on 4 vCPUs (Intel Xeon 6975P-C).", "Our DFT code, r²SCAN DFPT Γ-point phonons, permittivity and Born charges with their ground state (36 atoms, 24 k-points, further k-points of its own for the field's response): 1.8 min on 16 vCPUs (AMD EPYC).", "pydefect, finite-size charge corrections, 40 runs: 2 to 4 s each on 4 vCPUs (AMD EPYC), summing to 93 s.", "Its runs, timed or not, include those on the perfect crystal, and any on an element, but not those behind its hull of competing phases."]}}